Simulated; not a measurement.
{"formula": "TaV2Te6", "space_group": "C2/m", "property": "Bader charges", "method": {"name": "r²SCAN+rVV10, with Bader's analysis of the density", "program": "our DFT code", "known_error": "In our tests on over 100 crystals, our DFT code's and VASP's mean charges of an element differed by 0.01 e in the median, and by about 0.3 e at most, in perchlorates, where our DFT code's match a calculation with all the electrons."}, "notes": ["Sites are numbered by element in the order of the structure's list, and are given only where an element's atoms differ by 0.05 e or more.", "A Bader charge is not an oxidation state: in a salt it's usually smaller, and in an alloy it also counts how the atoms share the space.", "Our own script averages the atoms' charges, and gives any maximum of the density on a bond between two like atoms of a non-metal or metalloid to those atoms.", "Electrons between the atoms, as in an electride, count as an atom's unless the density has a maximum there.", "The values leave out spin–orbit coupling.", "The remaining notes are on the crystal's structure and ground state.", "r²SCAN+rVV10 can give a metal moments that are too large, or that the real one lacks, and can choose the wrong order."], "structure": {"cell": {"a": 14.685, "b": 3.653, "c": 9.296, "beta": 108.41}, "sites": [["Ta", "2a", 0, 0, 0], ["V", "4i", 0.3485, 0, 0.6849], ["Te", "4i", 0.0153, 0, 0.3081], ["Te", "4i", 0.2984, 0, 0.3727], ["Te", "4i", 0.3539, 0, 0.978]], "relaxed_in": "r²SCAN+rVV10", "starting_structure": "a calculated one, made by putting other elements into a structure from the Materials Project or the Crystallography Open Database and relaxing it with the learned potential PET-OMat"}, "values": {"mean_charges_e": {"Ta": 1.34, "V": 1.12, "Te": -0.6}, "charges_of_unlike_sites_e": {"Te1": -0.62, "Te2": -0.56, "Te3": -0.61}, "mean_basin_volumes_Å3": {"Ta": 15.6, "V": 11.5, "Te": 33.0}}, "ground_state": {"method": "r²SCAN+rVV10", "program": "our DFT code", "energy_above_hull_meV_per_atom": 59, "magnetic_order": "antiferromagnetic"}, "run_times": {"this_property": ["Our DFT code, r²SCAN+rVV10 single point with Bader charges (18 atoms, 216 k-points, spin-polarised): 89 s on 16 vCPUs (AMD EPYC)."]}}